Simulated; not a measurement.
{"formula": "Na2NpTe3", "space_group": "C2/m", "property": "Mössbauer parameters", "of": {"nucleus": "237Np"}, "method": {"name": "r²SCAN+rVV10", "program": "dft", "known_error": "In our tests its isomer shifts missed 6 measured ones by 6 mm/s on average, of a range of 92."}, "notes": ["The parameters are for atoms at rest. They are calculated with harder PAW data than usual. Velocities are for the γ ray of 59.54 keV. The coupling is eQVzz, for the ground level's tabulated quadrupole moment Q of +3886 mb (Stone, IAEA, INDC(NDS)-0833, 2021).", "The isomer shift is against NpAl₂, from the density at the nucleus by a straight line that is fitted to the measured shifts of 6 sites. So few sites, of which only one is in a metal, make the known error itself unsure. The one of Np(VI) was missed by 16 mm/s when it was left out of the fit. We haven't compared this nucleus's calculated couplings with measured ones.", "Spin–orbit coupling is left out, which can move the gradients at and beside Np and Te. In our tests it moved some heavy elements' by next to nothing, and Bi's in Bi₂Se₃ by over half.", "The gradients are those of the magnetic state, whose order, uneven filling of the orbitals or slight distortion can give a site a gradient or an asymmetry that the structure's symmetry forbids.", "The remaining notes are on the crystal's structure and ground state.", "A partly filled 5f shell has several states in r²SCAN, and a calculation can end in one that is up to 0.1 eV per atom above the lowest, with another gap and another ranking of the magnetic orders.", "The ground state's moments on neptunium are the spins alone, without the orbital moments that spin–orbit coupling brings. The real moments on neptunium, and their order, may be quite different, or they may vanish.", "With moments on an open 5f shell, the gap in r²SCAN+rVV10 was typically one to two thirds of HSE06's in our tests, both without spin–orbit coupling, which may narrow them.", "r²SCAN+rVV10 can choose the wrong magnetic order, or give one to a crystal that really has none."], "structure": {"cell": {"a": 7.744, "b": 13.41, "c": 7.784, "beta": 109.37}, "sites": [["Na", "2a", 0, 0, 0], ["Na", "2d", 0, 0.5, 0.5], ["Na", "4g", 0, 0.3395, 0], ["Np", "4h", 0, 0.1674, 0.5], ["Te", "4i", 0.2292, 0, 0.7359], ["Te", "8j", 0.2457, 0.1751, 0.2636]], "relaxed_in": "r²SCAN+rVV10", "starting_structure": "a calculated one from the Alexandria database"}, "values": {"sites": {"Np": {"isomer_shift_mm_per_s": 7, "quadrupole_coupling_mm_per_s": null}}}, "ground_state": {"method": "r²SCAN+rVV10", "program": "dft", "energy_above_hull_meV_per_atom": 10, "magnetic_order": "antiferromagnetic"}, "notes_on_the_results": {"notes": ["At Np the calculation gives a quadrupole coupling eQVzz of +7.18 mm/s, from Vzz = +3.67 at 55° to its shortest bond (to Te) and η = 0.85, with Vzz in 10²¹ V/m².", "No quadrupole coupling is given as a value, since the f shell may be partly filled, and this calculation can't be relied on for which of its orbitals are filled.", "No hyperfine field is given, since at Np it usually comes mostly from the 5f electrons' orbital moment, which needs spin–orbit coupling."]}, "run_times": {"this_property": ["r²SCAN+rVV10 single point with electric field gradients (24 atoms, 60 k-points, spin-polarised, 800 eV cutoff): 10 min on 32 vCPUs (Intel Xeon)."]}}